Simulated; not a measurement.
{"formula": "ZrPt4Zn3", "space_group": "Pmma", "property": "Bader charges", "method": {"name": "r²SCAN, with Bader's analysis of the density", "program": "our DFT code", "known_error": "In our tests on over 100 crystals, our DFT code's and VASP's mean charges of an element differed by 0.01 e in the median, and by about 0.3 e at most, in perchlorates, where our DFT code's match a calculation with all the electrons."}, "notes": ["Sites are numbered by element in the order of the structure's list, and are given only where an element's atoms differ by 0.05 e or more.", "A Bader charge is not an oxidation state: in a salt it's usually smaller, and in an alloy it also counts how the atoms share the space.", "Our own script averages the atoms' charges, and gives any maximum of the density on a bond between two like atoms of a non-metal or metalloid to those atoms.", "Electrons between the atoms, as in an electride, count as an atom's unless the density has a maximum there.", "The values leave out spin–orbit coupling."], "structure": {"cell": {"a": 9.122, "b": 5.746, "c": 4.676}, "sites": [["Zr", "2a", 0, 0, 0], ["Pt", "4h", 0, 0.259, 0.5], ["Pt", "4k", 0.25, 0.2612, 0.0968], ["Zn", "2b", 0, 0.5, 0], ["Zn", "2e", 0.25, 0, 0.5771], ["Zn", "2f", 0.25, 0.5, 0.5968]], "relaxed_in": "r²SCAN", "starting_structure": "a calculated one from the Alexandria database"}, "values": {"mean_charges_e": {"Zr": 1.86, "Pt": -0.9, "Zn": 0.58}, "charges_of_unlike_sites_e": {"Zn1": 0.49, "Zn2": 0.58, "Zn3": 0.68}, "mean_basin_volumes_Å3": {"Zr": 11.7, "Pt": 19.5, "Zn": 10.9}}, "ground_state": {"method": "r²SCAN", "program": "our DFT code", "energy_above_hull_meV_per_atom": 27, "magnetic_order": "none"}, "run_times": {"this_property": ["Our DFT code, r²SCAN single point with Bader charges (16 atoms, 378 k-points): 35 s on 16 vCPUs (Intel Xeon)."]}}